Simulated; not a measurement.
{"fragment": "chd", "formula": "C6H8", "covered_by": "C2H5*, 5 in the cell, or 4.9 a nm²", "abbreviations": {"chd": "1,3-cyclohexadiene, C6H8"}, "face": "Ru(0001)", "about": "Part of a network of reactions for the thermal atomic layer deposition of Ru on itself. The slab was cut from the crystal at rev-vdW-DF2's lattice (a = 2.711, c = 4.276 Å), and is 6.4 Å thick, with its lowest 50% of atoms held. In rev-vdW-DF2's tests of this slab with Cl, CO and an adatom, a finer k-mesh than the energies' moved an energy of adsorption by up to 0.01 eV (0.5%), a wider cell (where the site was the same) by 0.01 eV (0.6%), and more held layers by 0.07 eV (3.3%), where the percentages are of those energies' mean size.", "method": "Plane-wave PAW DFT in our DFT code. rev-vdW-DF2 made the structures and vibrations, from starts that learned potentials proposed, and r²SCAN+rVV10, optB88-vdW and RPBE are single points on those structures. optB88-vdW is close kin to rev-vdW-DF2, so their agreement shows little. RPBE has no dispersion, so it binds large fragments too weakly, to the slab and to each other. A star marks what is adsorbed. Energies are electronic, with no zero-point energy unless they say so. PET-MAD ran with D3 dispersion. The slab is Ru64, with its lowest 32 atoms held, in a cell of 1.02 nm² by 27.5 Å, with a dipole correction. Its k-mesh is 2×2 shifted for structures and 3×3 shifted for energies, which are extrapolated from a Gaussian smearing of 0.2 eV. Each energy had a search for lower electronic states. rev-vdW-DF2's also tested for a magnet, and the other methods have spin only where it found one. In a bond or a structure the slab's atoms are marked (s) and the layer's (l), and z is from the slab's highest atom under the layer alone. Atoms count as bonded within 1.22 times the sum of their covalent radii plus 0.1 Å, and hollows of different stacking aren't told apart. Wavenumbers are with the slab held still, so by the reduced mass the stretch of a bond to one of its atoms is too low, by up to about half where that atom is much the lighter. The layer is held still too, so the stretch of a heavy atom's bond to one of its light atoms can be several times too low. The layer's copies are spectators, and whatever the equation names is added to them. Every structure has that same count, which stay whole on the slab but are arranged anew, and its energy is taken against the layer alone, as its own search arranged it, which needn't be the lowest way. What is added can squeeze the spectators into the rest of a small cell, which can cost more than on a wide face at this coverage. Only a metal atom that is added, bare or in a complex, may bond to spectators, and not if one of its ligands is their like. Any other bond to one counts as another species, and so as another step. Whether such a layer would form, or last at a process's temperature, isn't tested here.", "the_layer_alone_in_rev-vdW-DF2": {"copies_by_their_bonds": {"C to 3 Ru; H to 1 Ru": 2, "C to 2 Ru": 1, "C to 3 Ru; H to 1 Ru (×2)": 1, "C to 1 Ru": 1}}, "known_errors": ["Against 9 binding energies of H, O and small molecules on Ru, Rh and Ir, derived from measurements, the mean absolute error was 0.33 eV (29% of the mean size) in rev-vdW-DF2, 0.49 (43%) in r²SCAN+rVV10, 0.33 (29%) in optB88-vdW and 0.29 (25%) in RPBE. In rev-vdW-DF2, all of them were too strong. RPBE's error is mostly that of NH₃ and two alkanes, which it binds too weakly or not at all. In rev-vdW-DF2, 7 differences between them of over 0.2 eV (0.61 on average) were 25% off, and 100% had the right sign. So rev-vdW-DF2 missed our pass mark (0.2 eV and 25%, with differences under 50% off and 85% right in sign). Trends between faces are barely tested. No measured case had a halogen, a precursor or a large ligand, or was on Mo or a compound.", "That check is of clean faces. Among spectators only two values were checked, water's binding among O on Ru and CO's barrier to burning among O on Rh (with 0.44 of a layer, against the measured 0.5), and the mean absolute error was 0.18 eV (20% of the mean size) in rev-vdW-DF2, 0.33 (37%) in r²SCAN+rVV10, 0.18 (21%) in optB88-vdW and 0.27 (30%) in RPBE. These are too few for a pass.", "A lower arrangement may exist. A fragment that is no step's reactant has seldom had such a start.", "Of 161 random states and tops on covered faces, a search twice as long from another seed found one lower by over 0.1 eV for 29 (18%), by 1.12 eV at most, and only a higher one for 25. It found one for 1 of the 2 that had none.", "In 14 random cases with no spin in the narrower cells, VASP's r²SCAN+rVV10 gave the saddles' heights over their two ends within 0.008 eV of this program's on average (1.0% of their mean size), and 0.04 eV at worst."], "search": "The learned potential PET-MAD relaxed 72 starts, and then 32 changes to the lowest. Some were set aside, as it broke up (4 starts). Another learned potential relaxed the lowest again. DFT relaxed 5 of the proposed structures.", "reaction": "chd(g) → chd*", "its_energy_eV": {"covered": {"rev-vdW-DF2": -0.8, "r²SCAN+rVV10": -1.07, "optB88-vdW": -0.83, "RPBE": 1.67, "range": "2.74 eV, 251% of their mean size (0.27 eV without RPBE)", "signs": "differ, but only by RPBE's"}, "clean": {"rev-vdW-DF2": -2.48, "r²SCAN+rVV10": -2.89, "optB88-vdW": -2.29, "RPBE": -0.72}}, "rise_from_the_clean_face_eV": {"rev-vdW-DF2": 1.67, "r²SCAN+rVV10": 1.82, "optB88-vdW": 1.46, "RPBE": 2.39, "range": "0.93 eV, 51% of their mean size (0.36 eV without RPBE)", "signs": "agree"}, "in_rev-vdW-DF2": {"bonded": "C to 1 Ru (×4)", "bonded_on_the_clean_face": "C to 1 Ru (×3); C to 2 Ru; H to 1 Ru", "bonds_to_the_slab_Å": {"C1–Ru(s)": [2.46], "C3–Ru(s)": [2.17], "C5–Ru(s)": [2.19], "C13–Ru(s)": [2.16]}, "own_bonds_Å": {"C1–C3": 1.44, "C3–C5": 1.49, "C5–C7": 1.52, "C7–C10": 1.52, "C10–H12": 1.14, "C1–C13": 1.44, "C10–C13": 1.51}, "bader_charge_e": -0.45, "bader_charges_e": {"C1": -0.13, "C3": -0.12, "C5": -0.14, "C7": 0.05, "C10": 0.05, "C13": -0.13}, "work_function_eV": {"the_layer_alone": 3.69, "with_it": 3.74}, "wavenumbers_cm-1": "128 140 164 217 261 292 397 443 515 535 571 711 749 753 832 837 880 895 925 974 995 1055 1066 1094 1126 1177 1220 1276 1294 1316 1357 1376 1402 1412 2448 2834 2915 2956 2972 3049 3073 3077", "to_the_nearest_spectators_Å": ["H14–H(l) 1.83", "H6–H(l) 1.90", "H6–H(l) 1.97"], "structure_Å": "C1 0.00 0.00 2.05; H2 -1.02 0.34 2.27; C3 0.28 -1.41 2.05; H4 -0.44 -2.04 2.58; C5 1.73 -1.75 2.08; H6 1.89 -2.80 2.31; C7 2.51 -0.87 3.05; H8 3.56 -1.18 3.11; H9 2.07 -1.00 4.06; C10 2.41 0.60 2.67; H11 2.67 1.25 3.53; H12 3.25 0.84 1.94; C13 1.05 0.98 2.12; H14 0.70 1.97 2.39; Ru(s) 1.00 0.84 -0.03; Ru(s) -0.33 -1.53 -0.03; Ru(s) 2.33 -1.59 -0.02; H(l) 1.56 3.09 3.55; H(l) 2.99 -3.93 3.36; H(l) 0.77 -3.68 3.68"}, "run_times": ["a search for a fragment's layers with the learned potential PET-MAD (141 atoms): 2,943 s on 16 vCPUs (AMD EPYC).", "anneals by molecular dynamics, and relaxations with a learned potential, and not DFT (99 atoms): 108 s on one shared H100.", "relaxations with a learned potential, and not DFT, 2 runs (99 to 113 atoms): 2 to 3 s each on one shared H100.", "rev-vdW-DF2 relaxation of a slab in our DFT code, 10 runs (99 to 113 atoms): 84 to 397 s each on 16 vCPUs (AMD EPYC, Intel Xeon).", "rev-vdW-DF2 single point on a slab in our DFT code, with a search for lower electronic states, 5 runs (99 to 113 atoms): 36 to 575 s each on 16 vCPUs (AMD EPYC, Intel Xeon).", "a search for a fragment's poses with the learned potential PET-MAD (78 atoms): 195 s on 16 vCPUs (AMD EPYC).", "a search for a fragment's poses among spectators with the learned potential PET-MAD (113 atoms): 537 s on 16 vCPUs (AMD EPYC).", "r²SCAN+rVV10 single point on a slab in our DFT code, with a search for lower electronic states, 2 runs (99 to 113 atoms): 165 to 665 s each on 16 vCPUs (AMD EPYC, Intel Xeon).", "optB88-vdW single point on a slab in our DFT code, with a search for lower electronic states, 2 runs (99 to 113 atoms): 137 to 174 s each on 16 vCPUs (Intel Xeon).", "RPBE single point on a slab in our DFT code, with a search for lower electronic states, 2 runs (99 to 113 atoms): 49 to 77 s each on 16 vCPUs (AMD EPYC).", "rev-vdW-DF2 force constants of an adsorbate by finite differences in our DFT code, 3 runs (113 atoms): 481 to 914 s each on 16 vCPUs (AMD EPYC, Intel Xeon)."]}